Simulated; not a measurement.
{"formula": "Sc2Ir5SiB2", "space_group": "P4/mbm", "property": "Seebeck coefficient against doping and temperature", "of": {"carriers": "electrons"}, "method": {"name": "Boltzmann equation at a constant relaxation time, on HSE06's bands with spin–orbit coupling, as our own script fitted them to its levels and r²SCAN's", "program": "The DFT code and BoltzTraP2 26.3.1", "known_error": "In our tests on five undoped semimetals at 300 K, it had the wrong sign in two, and missed the measured coefficients by 8 to 79 μV/K, while it gave another, Fe₂VAl, a false gap of about 1 eV. In later tests with the DFT code on ScAs and WSi₂, whose bands overlap by over 1 eV, it had the right signs, and missed their small coefficients by up to 7 μV/K. Our only test on a doped crystal whose bands overlap by over 0.1 eV in r²SCAN was Cu₃SbSe₄, which is really a semiconductor, and there it missed measured coefficients by up to 370 μV/K. Our checks add no k-points between the lines that a note describes, so a value can occasionally be off by several times what they show, above all where many bands cross near an edge, as in a supercell."}, "notes": ["Each mass is that of one parabolic band with as many electrons and the same conductivity or Seebeck coefficient. Those are of the electrons alone, and count the undoped crystal's own among them.", "The values without an axis are for grains of all orientations side by side.", "While one sign of carrier conducts, the coefficient depends on how the relaxation time changes with energy, and not on its length. The second set of values has scattering in proportion to the density of states, which in doped crystals missed measurements by more, nearly always falling short, and sometimes had the wrong sign. Among undoped semimetals it had the measured sign in CoSi, NbP, NbAs, TaAs and ScAs, but on r²SCAN's bands not in Fe₂VAl.", "Doping only moves the Fermi level in the static crystal's bands, which is crude at 10²¹ per cm³. Phonon drag and polarons are left out, and whether the crystal can be so doped or so heated isn't calculated."], "caution": "Some of these results are doubtful; see the notes after them.", "values": {"net_doping_per_cm3": [1e+18, 1e+19, 1e+20, 1e+21], "seebeck_coefficient_microvolt_per_K": {"300 K": [-15, -15, -15, -12], "600 K": [-31, -31, -30, -25], "900 K": [-44, -44, -44, -37]}, "seebeck_coefficient_with_scattering_by_density_of_states_microvolt_per_K": {"300 K": [-18, -18, -18, -17], "600 K": [-35, -35, -34, -31], "900 K": [-47, -47, -46, -42]}, "seebeck_coefficient_by_axis_microvolt_per_K": {"a": {"300 K": [-9, -9, -9, -8], "600 K": [-19, -19, -19, -16], "900 K": [-28, -28, -27, -23]}, "c": {"300 K": [-16, -16, -16, -13], "600 K": [-34, -33, -33, -27], "900 K": [-48, -48, -48, -41]}}, "conductivity_over_relaxation_time_1e18_per_ohm_m_s": {"300 K": [220, 220, 220, 240], "600 K": [220, 220, 220, 240], "900 K": [210, 210, 220, 240]}, "conductivity_over_relaxation_time_by_axis_1e18_per_ohm_m_s": {"a": {"300 K": [65, 65, 66, 70], "600 K": [65, 65, 65, 70], "900 K": [64, 64, 65, 69]}, "c": {"300 K": [530, 530, 540, 590], "600 K": [520, 520, 530, 590], "900 K": [510, 520, 520, 580]}}, "undoped_seebeck_coefficient_microvolt_per_K": {"300 K": -15, "600 K": -31, "900 K": -44}, "undoped_seebeck_coefficient_with_scattering_by_density_of_states_microvolt_per_K": {"300 K": -18, "600 K": -35, "900 K": -47}, "undoped_seebeck_coefficient_by_axis_microvolt_per_K": {"a": {"300 K": -9, "600 K": -19, "900 K": -28}, "c": {"300 K": -16, "600 K": -34, "900 K": -48}}, "undoped_conductivity_over_relaxation_time_1e18_per_ohm_m_s": {"300 K": 220, "600 K": 220, "900 K": 210}, "undoped_conductivity_over_relaxation_time_by_axis_1e18_per_ohm_m_s": {"a": {"300 K": 65, "600 K": 65, "900 K": 64}, "c": {"300 K": 530, "600 K": 520, "900 K": 510}}, "undoped_carriers_of_each_sign_per_cm3": {"300 K": 4.6e+21, "600 K": 4.7e+21, "900 K": 4.7e+21}, "fermi_level_above_the_conduction_band_bottom_eV": {"300 K": [0.58, 0.58, 0.59, 0.64], "600 K": [0.58, 0.58, 0.59, 0.64], "900 K": [0.58, 0.58, 0.59, 0.64]}, "conductivity_mass_in_electron_masses": {"300 K": [0.8, 0.8, 0.8, 0.83], "600 K": [0.81, 0.81, 0.82, 0.84], "900 K": [0.83, 0.83, 0.83, 0.85]}, "seebeck_mass_in_electron_masses": {"300 K": [1.7, 1.7, 1.6, 1.5], "600 K": [1.7, 1.7, 1.7, 1.5], "900 K": [1.7, 1.7, 1.7, 1.5]}, "highest_power_factor_over_relaxation_time_1e10_W_per_m_K2_s": {"300 K": 4.9, "600 K": 20, "900 K": 42}, "doping_at_that_power_factor_per_cm3": {"300 K": 1e+17, "600 K": 1e+17, "900 K": 1e+17}, "seebeck_coefficient_at_that_power_factor_microvolt_per_K": {"300 K": -15, "600 K": -31, "900 K": -44}, "overlap_of_these_bands_eV": 1.88}, "structure": {"cell": {"a": 9.187, "c": 3.108}, "sites": [["Sc", "4g", 0.1753, 0.6753, 0], ["Ir", "2c", 0, 0.5, 0.5], ["Ir", "8j", 0.0704, 0.2123, 0.5], ["Si", "2a", 0, 0, 0], ["B", "4g", 0.3761, 0.8761, 0]], "relaxed_in": "r²SCAN", "starting_structure": "a measured one from the Crystallography Open Database"}, "ground_state": {"method": "r²SCAN", "program": "dft", "energy_above_hull_meV_per_atom": 0, "magnetic_order": "none"}, "notes_on_the_results": {"notes": ["The bands are r²SCAN's, corrected by a fit to HSE06's own levels at 51 k-points. Near the edges the fit misses a point that is left out of it by about 16 meV, on average.", "The bands have an overlap of 1.88 eV, against an overlap of 1.48 eV in r²SCAN with spin–orbit coupling. A narrow gap or an overlap can change much with the method, and these results with it.", "Within 0.3 eV of their bottom, the conduction bands have minima at a point near k = (0.5, 0.5, 0.47) (2 valleys), at Z (one valley, 0.12 eV higher), at A (one valley, shared by 2 bands, 0.20 eV higher) and at a point near k = (0.17, 0.17, 0.5) (4 valleys, 0.22 eV higher). Here k is in the reciprocal axes of the conventional cell. Valleys with a barrier of under 15 meV between them count as one. Where two bands cross, the interpolation can make the crossing look like a valley.", "The sums count the calculated bands' states within 1.2 eV of the band edges, with BoltzTraP2's limit on the Fermi function's argument (fd._FD_XMAX) set to 60. For the second set, our script finds the mean squared velocity at each energy in bins of 0.005 meV, on up to eight randomly shifted k-meshes.", "BoltzTraP2 interpolated the bands from 1,297 k-points that symmetry leaves distinct, and misses further points in and around the overlap by about 4 meV. The crystal's lattice planes lie up to 9.2 Å apart, so each k-point near a band edge was put on a line of 12 across the zone, at right angles to those planes. As a check, the sums were repeated with lines of half as many, and on a coarser mesh of the interpolated bands, each time with other random shifts. That changes the given tables of Seebeck coefficients and conductivities by 2% or less, with a coefficient's size taken as at least 86 μV/K and at most 500.", "If the real crystal has a gap, even HSE06 may leave it too narrow or closed, since the structure was relaxed without one, which can move the bonds that set it.", "The undoped crystal's own electrons and holes change the coefficient by 10 μV/K or more up to 10²¹ per cm³ at 300 K, up to 10²¹ at 600 K and up to 10²¹ at 900 K, and the second set's often at heavier doping and lower temperature too. Those values hang on the overlap, and on giving electrons and holes the same relaxation time.", "The undoped values hang on the overlap, and the coefficient above all on the assumption that electrons and holes have the same relaxation time.", "The highest power factor is sought among the dopings of 10¹⁷ to 10²¹ per cm³ that give the coefficient the carriers' own sign, and leave the Fermi level within 0.5 eV of the overlap. At 300, 600 and 900 K it is still rising at one of those limits. At 300, 600 and 900 K its coefficient is under 100 μV/K in size, so the carriers' own conduction of heat would leave a poor thermoelectric."]}, "run_times": {"this_property": ["r²SCAN+SOC single point with band energies, 18 runs (20 atoms, 224 k-points): from 33 s (bands at 9 k-points) to 77 s (bands at 44 k-points) on 16 vCPUs (AMD EPYC), summing to 17 min.", "Gaussian-process model of a hybrid's correction to the bands, 4 runs: 2 to 3 s each on 4 vCPUs (AMD EPYC), summing to 10 s.", "HSE06+SOC single point with band energies, 7 runs (20 atoms, 20 k-points, bands at 6 k-points, light settings): 76 s to 1.9 min each on 32 vCPUs (AMD EPYC), summing to 11 min.", "r²SCAN+SOC single point with band energies, 11 runs (20 atoms, 224 k-points): from 2.2 min to 9.1 min (both of those: bands at 61 k-points) on 16 vCPUs (Intel Xeon), summing to 42 min.", "BoltzTraP2, band interpolation and Boltzmann transport, 3 runs (20 atoms, 26 bands): from 34 s (1,105 irreducible k-points) to 70 s (1,297 irreducible k-points) on 4 vCPUs (Intel Xeon), summing to 2.4 min.", "BoltzTraP2, band interpolation and search for valleys (20 atoms, 26 bands, 635 irreducible k-points): 9 s on 4 vCPUs (Intel Xeon).", "Together these used 21 vCPU-hours."]}}